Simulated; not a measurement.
{"formula": "Cs2Cu3NiF10", "space_group": "P-1", "property": "relaxed structure and formation energy", "method": {"name": "r²SCAN+U (U = 2.4 eV on Ni)", "program": "dft", "known_error": "On oxides and halides with a U in our tests, it missed measured formation enthalpies by 0.03 eV per atom and volumes by 1% on average. Its competing phases and elements may have used any of our builds. Put on one zero, their energies agreed within 0.13 meV per atom in nine of ten, but about one magnetic run in fifty ended in another state."}, "notes": ["A learned potential took the relaxation's first steps, and DFT finished it. No distortion of lower symmetry was looked for, except any that an order of spins or orbitals brings, so the crystal may be unstable against one.", "The hull is built from a list of measured and predicted phases of these elements, in the same method. Most of those were relaxed by a learned potential and then loosely by DFT, which in a few left the potential's cell as it was.", "The energies of the metals with a U, and of O₂, F₂ and Cl₂, each have a shift that is fitted to measured formation enthalpies.", "In our tests on fluorides of Cr and Co, the method favoured the metal's higher valence by about 0.2 eV per metal atom, which bears on the energy above the hull.", "A label such as Cu1 counts that element's sites, in the structure's order.", "The formation energy is relative to bcc Cs, fcc Cu, Ni's fitted energy and F₂'s fitted energy.", "Our list of phases has no other structure of this formula, so none was compared.", "r²SCAN+U can choose the wrong magnetic order, or give one to a crystal that really has none."], "caution": "Some of these results are doubtful; see the notes after them.", "values": {"formation_energy_eV_per_atom": -2.263, "energy_above_hull_meV_per_atom": 0, "band_gap_eV": 1.13, "gap_is_direct": false, "least_direct_gap_eV": 1.18, "density_g_per_cm3": 4.76, "volume_Å3_per_atom": 15.37, "magnetic_order": "ferrimagnetic", "kind_of_order_is_decided_in_this_method": true, "net_moment_μB_per_formula_unit": 1.0, "dimensions_of_bonding": 3, "is_polar": false, "nearest_neighbours_Å": {"Cu–F": 1.85, "Ni–F": 1.98, "Cs–F": 2.88}, "neighbours": {"Cs": "11 F at 2.88 to 3.49 Å [1 more F at 3.65 Å]", "Cu1": "6 F (2 at 1.87, 2 at 1.93 and 2 at 2.49 Å)", "Cu2": "4 F (2 at 1.85 and 2 at 1.90 Å) [CuF₄ square]", "Cu3": "6 F (2 at 1.88, 2 at 2.02 and 2 at 2.17 Å) [CuF₆ octahedron, uneven bonds, angles 83 to 97°]", "Ni": "6 F (2 at 1.98, 2 at 1.99 and 2 at 2.03 Å) [NiF₆ octahedron, angles 86 to 94°]", "F1": "3 Cu (1 at 1.85, 1 at 2.17 and 1 at 2.49 Å, the nearest two 141° apart) and 2 Cs at 3.24 and 3.25 Å", "F2": "1 Cu at 1.87 Å, 1 Ni at 1.98 Å (Cu–F–Ni 137°) and 2 Cs at 2.88 and 3.39 Å", "F3": "1 Cu at 1.90 Å, 1 Ni at 2.03 Å (Cu–F–Ni 133°) and 3 Cs (1 at 3.08, 1 at 3.37 and 1 at 3.49 Å)", "F4": "2 Cu at 1.93 and 2.02 Å (111° apart) and 2 Cs at 3.02 and 3.12 Å", "F5": "1 Cu at 1.88 Å, 1 Ni at 1.99 Å (Cu–F–Ni 134°) and 2 Cs at 3.02 and 3.29 Å"}, "shortest_distances_of_other_pairs_Å": {"Cu–Cu": 3.24, "Cu–Ni": 3.57, "Cs–Cu": 3.69, "Cs–Ni": 3.77, "Cs–Cs": 3.88}, "lowest_mixture_of_other_formulas": [{"formula": "CsCu2F5", "space_group": "P2_1/c", "share_of_atoms": 0.5, "formation_energy_eV_per_atom": -2.179}, {"formula": "CsCuNiF5", "space_group": "Imma", "share_of_atoms": 0.5, "formation_energy_eV_per_atom": -2.345, "structure_is_by_analogy": true}], "energy_above_that_mixture_meV_per_atom": 0}, "structure": {"cell": {"a": 6.484, "b": 6.828, "c": 7.135, "alpha": 98.68, "beta": 116.7, "gamma": 110.44}, "sites": [["Cs", "2i", 0.2272, 0.3693, 0.6304], ["Cu", "1a", 0, 0, 0], ["Cu", "1c", 0, 0.5, 0], ["Cu", "1d", 0.5, 0, 0], ["Ni", "1f", 0.5, 0, 0.5], ["F", "2i", 0.1333, 0.7195, 0.9018], ["F", "2i", 0.1914, 0.0337, 0.3033], ["F", "2i", 0.2859, 0.6669, 0.3052], ["F", "2i", 0.3163, 0.1811, 0.0172], ["F", "2i", 0.3519, 0.9471, 0.6905]], "relaxed_in": "r²SCAN+U (U = 2.4 eV on Ni)", "before_relaxation": {"source": "a calculated one from the Alexandria database", "space_group": "P-1", "cell": {"a": 6.671, "b": 6.941, "c": 7.207, "alpha": 98.9, "beta": 117.11, "gamma": 110.65}, "sites": [["Cs", "2i", 0.2293, 0.3705, 0.6272], ["Cu", "1a", 0, 0, 0], ["Cu", "1c", 0, 0.5, 0], ["Cu", "1d", 0.5, 0, 0], ["Ni", "1f", 0.5, 0, 0.5], ["F", "2i", 0.14, 0.7077, 0.8953], ["F", "2i", 0.1865, 0.0261, 0.3026], ["F", "2i", 0.2984, 0.6646, 0.3082], ["F", "2i", 0.3156, 0.1737, 0.0182], ["F", "2i", 0.3476, 0.9434, 0.6863]]}}, "notes_on_the_results": {"notes": ["Through their 6 F, Cu1 and Cu3 each share edges with 2 Cu, and corners with 2 Cu (Cu–F–Cu 103 to 141°) and 2 Ni. Through its 4 F, Cu2 shares corners with 4 Cu (Cu–F–Cu 103 to 141°) and 2 Ni. Through its 6 F, Ni shares corners with 6 Cu. That count leaves out Cs.", "Occupations of the d shells' natural orbitals, out of 1 for each spin, with U = 2.4 eV on Ni: Ni, majority 1.00 × 3, 0.99 × 2 and minority 1.00 × 3, 0.11, 0.10.", "The band gap is indirect, from the zone-boundary point k = (0, 0.5, 0) to Γ. Both edges of the gap belong to the minority spin. The least direct gap within one spin lies at a point near k = (0, 0.33, −0.06). Here k is in the reciprocal axes of the conventional cell.", "The crystal has moments on Cu, which has no U, and in our tests on such compounds the gap in r²SCAN+U was typically a third of HSE06's."]}, "run_times": {"relaxation_and_ground_state": ["The learned potential PET-OMat, first guess at the structure, which DFT may not use (16 atoms): 9 s on 4 vCPUs (Intel Xeon).", "r²SCAN+U single point, 38 runs (spin-polarised): from 7 s (16 atoms, 48 k-points, light settings) to 50 s (32 atoms, 24 k-points, light settings) on 16 vCPUs (Intel Xeon), summing to 16 min.", "r²SCAN+U single point (16 atoms, 48 k-points, light settings): 28 s on 4 vCPUs (Intel Xeon).", "r²SCAN+U relaxation, 3 runs (spin-polarised): from 32 s (16 atoms, 48 k-points, 5 steps) to 38 s (16 atoms, 48 k-points, 8 steps) on 16 vCPUs (Intel Xeon), summing to 1.8 min.", "r²SCAN+U single point with band energies, 2 runs (16 atoms, 180 k-points, spin-polarised): 46 s (bands at 29 k-points) and 87 s (bands at 161 k-points) on 16 vCPUs (Intel Xeon).", "Together these used 5.3 vCPU-hours."]}}